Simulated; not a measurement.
{"formula": "MgCd3O4", "space_group": "Pmmm", "property": "point defect", "of": {"defect": "In on Cd's site", "site": ["Cd", "2t", 0.5, 0.5, 0.2448]}, "method": {"name": "r²SCAN supercell at one k-point, searched from several starting structures in PBEsol, corrected for its size, and set against HSE06's band edges", "program": "VASP 6.6.1, with our DFT code for the band edges and the permittivity, and pydefect 0.10.1 for the correction"}, "notes": ["Charges from +1 to −1 were calculated, in a supercell of 80 atoms whose images lie 10.3 Å apart. There, at one mean-value k-point, away from Γ, VASP relaxed eleven defect structures with PBEsol, and then, with r²SCAN, the best at each charge that the defect held. A relaxation stops, often at its first step in the second functional, once it is predicted to gain under 4 meV more in the first or 8 meV in the second, and that gain is counted. One that runs out of steps may have up to 50 meV left. The size correction (after Kumagai and Oba) uses a static permittivity of 17 to 71 by axis. Of two sites it is on the one that is lowest at a charge of +1, by 0.43 eV in PBEsol. Its other charges were started only there, and on another site its levels may differ.", "Only the nearest neighbours are listed, so longer bonds may be left out.", "The remaining notes are on the crystal's structure and ground state.", "The gap of an oxide of Zn, Cd, In or tetravalent Sn in r²SCAN is often half the real one."], "caution": "Some of these results are doubtful; see the notes after them.", "structure": {"cell": {"a": 3.233, "b": 4.614, "c": 6.56}, "sites": [["Mg", "1a", 0, 0, 0], ["Cd", "1c", 0, 0, 0.5], ["Cd", "2t", 0.5, 0.5, 0.2448], ["O", "1e", 0, 0.5, 0], ["O", "1g", 0, 0.5, 0.5], ["O", "2s", 0.5, 0, 0.2247]], "relaxed_in": "r²SCAN", "starting_structure": "a calculated one from the Open Quantum Materials Database"}, "values": {"host_band_gap_eV": 1.29, "stable_charges": [1, 0], "further_charges_may_be_stable": true, "transition_levels": [{"charges": "+1/0", "above_valence_band_eV": 1.28, "below_conduction_band_eV": 0.0, "kind": "shallow donor"}], "formation_energy_with_fermi_level_at_valence_band_top_eV": {"+1": -2.12, "0": -0.83}, "formation_energy_with_fermi_level_in_mid_gap_eV": -1.47, "growth_for_these_energies": {"favours_the_defect": "most", "chemical_potentials_from_elements_at_0_K_eV": {"In": -0.92, "Cd": 0.0}, "in_equilibrium_with": ["the phases into which the crystal would decompose, in its place", "elemental Cd", "solid CdO from the Materials Project", "solid CdIn₂O₄ from the Materials Project"]}}, "ground_state": {"method": "r²SCAN", "program": "our DFT code", "energy_above_hull_meV_per_atom": 66, "magnetic_order": "none"}, "notes_on_the_results": {"notes": ["Its formation energy is below zero at every Fermi level, so either the crystal takes up this defect in bulk, or a competing phase that would limit it isn't listed.", "Aligned by the mean electrostatic potential, HSE06's valence-band top lies 0.72 eV below r²SCAN's, and its conduction-band bottom 0.12 eV above r²SCAN's, whose gap is 0.44 eV with the supercell's settings. Unless it is said below, a deep level stays put while those edges move, so its depth changes by that edge's shift.", "The level (+1/0) is shallow: no deeper state of its electron was found by a search that began in PBEsol, and a hydrogen-like model with a calculated band mass of 0.19 free-electron masses binds it by under 0.01 eV.", "At a charge of +1, it has 6 O at 2.15 to 2.20 Å, where Cd had 6 O at 2.28 to 2.33 Å.", "These energies put the crystal 66 meV per atom above its competing phases of other formulas, so it is taken as level with them, which narrows the chemical potentials' range or fixes them.", "At a charge of −1 the extra electrons spread widely from each of the search's usual starting structures that settled in PBEsol, whose conduction band lies too low. So four distorted starting structures were relaxed again at a k-point where that band lies 1.06 eV higher. None gave a settled structure with those electrons localised in the gap. A DX centre isn't ruled out.", "O₂ is taken as no richer than at 1000 K and 1 bar, and all else is at 0 K. No growth is in equilibrium with so unstable a crystal. Its own atoms' chemical potentials are on average 0.07 eV higher than those that are used, and one element's may be many times that, which would shift the formation energies, but not the levels.", "Another form of this crystal is 5 meV per atom lower, so this one may be unstable to a distortion that this supercell can't hold."], "on_the_method": {"known_error": "Twenty donors' levels were 0.15 eV from measured ones on average, but the seven deeper than 0.1 eV were 0.4 off and the worst 1.4; formation energies were 0.5 eV off for Schottky and Frenkel pairs, nearly all in halides, and a like calculation of neutral oxygen vacancies was 0.8 eV off."}}, "run_times": {"this_property": ["Our DFT code, r²SCAN single point (8 atoms, 96 k-points): 7 s on 4 vCPUs (Intel Xeon).", "Our DFT code, HSE06 single point with band energies (8 atoms, 144 k-points, bands at 3 k-points): 56 s on 16 vCPUs (Intel Xeon).", "Our DFT code, r²SCAN single point with band energies (8 atoms, 250 k-points, bands at 4 k-points): 12 s on 4 vCPUs (Intel Xeon).", "Our DFT code, r²SCAN DFPT Γ-point phonons, permittivity and Born charges with their ground state (8 atoms, 360 k-points, further k-points of its own for the field's response): 77 s on 16 vCPUs (Intel Xeon).", "Our DFT code, r²SCAN DFPT Γ-point phonons with their ground state (8 atoms, 1,540 k-points): 74 s on 16 vCPUs (Intel Xeon).", "pydefect, finite-size charge corrections, 10 runs: 2 to 3 s each on 4 vCPUs (AMD EPYC), summing to 25 s.", "Its runs, timed or not, include those on the perfect crystal, and any on an element, but not those behind its hull of competing phases."]}}